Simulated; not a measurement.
{"formula": "BiNbNiSe3", "space_group": "P2_1/m", "property": "electric field gradients and quadrupole couplings", "method": {"name": "r²SCAN", "program": "our DFT code", "known_error": "In our tests on 74 crystals, 83 quadrupole couplings of various elements lay typically 10% from the measured ones, and within 25% four times in five, though small ones can be far off."}, "notes": ["The gradients are for atoms at rest. Vzz is the tensor's principal value of largest size. A coupling is the size of eQVzz/h, for the isotope's tabulated quadrupole moment Q (Stone, IAEA, INDC(NDS)-0833, 2021, and for Bi arXiv:2503.19488). A site's number counts its element's sites in the structure's order. The gradients are calculated with harder PAW data than usual, which can change the gradients at elements other than Bi by about a tenth.", "Spin–orbit coupling is left out, which can move the gradients at and beside Bi. In our tests it moved some heavy elements' by next to nothing, and Bi's in Bi₂Se₃ by over half.", "The gradient at Ni is less sure than the known error says. In our repeats of gradients over 0.3 × 10²¹ V/m² that passed our other checks, our DFT code's and VASP's sizes differed by over a quarter at 17 of 48 sites of Ni and 12 of 44 of Ir, against 4% of all others."], "caution": "Some of these results are doubtful; see the notes after them.", "structure": {"cell": {"a": 9.141, "b": 3.565, "c": 9.887, "beta": 115}, "sites": [["Bi", "2e", 0.0179, 0.25, 0.3831], ["Ni", "2e", 0.4748, 0.25, 0.0871], ["Nb", "2e", 0.534, 0.25, 0.7087], ["Se", "2e", 0.2557, 0.25, 0.1524], ["Se", "2e", 0.3358, 0.25, 0.8233], ["Se", "2e", 0.6546, 0.25, 0.4987]], "relaxed_in": "r²SCAN", "starting_structure": "a calculated one from the Alexandria database"}, "values": {"sites": {"Bi": {"Vzz_1e21_V_per_m2": -46.5, "asymmetry": 0.83, "Vzz_axis": "along c", "isotope": "209Bi", "quadrupole_coupling_size_MHz": 475, "highest_NQR_line_MHz": 74.6}, "Ni": {"Vzz_1e21_V_per_m2": 2.23, "asymmetry": 0.79, "isotope": "61Ni", "quadrupole_coupling_size_MHz": 8.75, "highest_NQR_line_MHz": 4.81}, "Nb": {"Vzz_1e21_V_per_m2": -5.99, "asymmetry": 0.09, "isotope": "93Nb", "quadrupole_coupling_size_MHz": 46.4, "highest_NQR_line_MHz": 7.72}, "Se1": {"Vzz_1e21_V_per_m2": 12.2, "asymmetry": 0.26}, "Se2": {"Vzz_1e21_V_per_m2": -12.4, "asymmetry": 0.6}, "Se3": {"Vzz_1e21_V_per_m2": 6.61, "asymmetry": 0.94}}}, "ground_state": {"method": "r²SCAN", "program": "our DFT code", "energy_above_hull_meV_per_atom": 90, "magnetic_order": "none"}, "notes_on_the_results": {"notes": ["At Bi, a coarser mesh of k-points changes the gradient by 6%.", "By Löwdin's projections, Bi's p orbital along the axis of Vzz holds 1.02 electrons, and the two across it 0.88 each on average. These counts move charge from anions to cations, so they compare only between sites with like neighbours, and to about 0.03 electron. In our tests an imbalance of under 0.2 electron followed the gradient poorly.", "At Ni, Nb, Se1, Se2 and Se3, a coarser mesh of k-points may change the gradient by up to a quarter, or by 0.04 × 10²¹ V/m² where it is small.", "Where the asymmetry is near 1, Vzz's sign and axis say little."]}, "run_times": {"this_property": ["Our DFT code, r²SCAN single point with electric field gradients, 2 runs (12 atoms, 800 eV cutoff): 71 s (294 k-points) and 1.9 min (660 k-points) on 16 vCPUs (Intel Xeon).", "Our DFT code, r²SCAN single point (12 atoms, 294 k-points): 33 s on 16 vCPUs (Intel Xeon).", "Together these used 58 vCPU-minutes."]}}